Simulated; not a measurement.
{"formula": "YMgPt4Ga2", "space_group": "R-3m", "property": "Bader charges", "method": {"name": "r²SCAN, with Bader's analysis of the density", "program": "our DFT code", "known_error": "In our tests on over 100 crystals, our DFT code's and VASP's mean charges of an element differed by 0.01 e in the median, and by about 0.3 e at most, in perchlorates, where our DFT code's match a calculation with all the electrons."}, "notes": ["Sites are numbered by element in the order of the structure's list, and are given only where an element's atoms differ by 0.05 e or more.", "A Bader charge is not an oxidation state: in a salt it's usually smaller, and in an alloy it also counts how the atoms share the space.", "Our own script averages the atoms' charges, and gives any maximum of the density on a bond between two like atoms of a non-metal or metalloid to those atoms.", "Electrons between the atoms, as in an electride, count as an atom's unless the density has a maximum there.", "The values leave out spin–orbit coupling."], "structure": {"cell": {"a": 4.306, "c": 25.419}, "sites": [["Y", "3a", 0, 0, 0], ["Mg", "3b", 0, 0, 0.5], ["Pt", "6c", 0, 0, 0.1313], ["Pt", "6c", 0, 0, 0.4001], ["Ga", "6c", 0, 0, 0.2434]], "relaxed_in": "r²SCAN", "starting_structure": "a calculated one from the Alexandria database"}, "values": {"mean_charges_e": {"Y": 1.87, "Mg": 1.63, "Pt": -1.22, "Ga": 0.7}, "charges_of_unlike_sites_e": {"Pt1": -1.04, "Pt2": -1.41}, "mean_basin_volumes_Å3": {"Y": 14.8, "Mg": 4.7, "Pt": 22.9, "Ga": 12.5}}, "ground_state": {"method": "r²SCAN", "program": "our DFT code", "energy_above_hull_meV_per_atom": 91, "magnetic_order": "none"}, "run_times": {"this_property": ["Our DFT code, r²SCAN single point with Bader charges (8 atoms, 722 k-points): 32 s on 4 vCPUs (Intel Xeon)."]}}